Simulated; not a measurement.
{"formula": "YIn2", "space_group": "P6/mmm", "property": "electric field gradients and quadrupole couplings", "method": {"name": "r²SCAN", "program": "dft", "known_error": "In our tests on 74 crystals, 83 quadrupole couplings of various elements lay typically 10% from the measured ones, and within 25% four times in five, though small ones can be far off."}, "notes": ["The gradients are for atoms at rest. Vzz is the tensor's principal value of largest size. A coupling is the size of eQVzz/h, for the isotope's tabulated quadrupole moment Q (Stone, IAEA, INDC(NDS)-0833, 2021).", "Spin–orbit coupling is left out, which can move the gradients at and beside In. In our tests it moved some heavy elements' by next to nothing, and Bi's in Bi₂Se₃ by over half."], "caution": "Some of these results are doubtful; see the notes after them.", "values": {"sites": {"Y": {"Vzz_1e21_V_per_m2": -5.22, "asymmetry": 0.0}, "In": {"Vzz_1e21_V_per_m2": 4.1, "asymmetry": 0.0, "Vzz_axis": "along c", "isotope": "115In", "quadrupole_coupling_size_MHz": 76.5, "highest_NQR_line_MHz": 12.7}}}, "structure": {"cell": {"a": 4.934, "c": 3.582}, "sites": [["Y", "1a", 0, 0, 0], ["In", "2d", "1/3", "2/3", 0.5]], "relaxed_in": "r²SCAN", "starting_structure": "a calculated one from the Alexandria database"}, "ground_state": {"method": "r²SCAN", "program": "dft", "energy_above_hull_meV_per_atom": 48, "magnetic_order": "none"}, "notes_on_the_results": {"notes": ["By Löwdin's projections, In's p orbital along the axis of Vzz holds 0.75 electrons, and the two across it 0.75 each on average. These counts move charge from anions to cations, so they compare only between sites with like neighbours, and to about 0.03 electron. In our tests an imbalance of under 0.2 electron followed the gradient poorly.", "At Y, a coarser mesh of k-points may change the gradient by up to a quarter, or by 0.04 × 10²¹ V/m² where it is small.", "The remaining notes are on the crystal's structure and ground state.", "Another structure of this formula, one built by analogy with a form of LuIn₂, in space group Cmmm, lies 30 meV per atom below the crystal."]}, "run_times": {"this_property": ["r²SCAN single point with electric field gradients (3 atoms, 16,399 k-points): 8 s on 16 vCPUs (Intel Xeon).", "r²SCAN single point with electric field gradients (3 atoms, 6,647 k-points): 27 s on 4 vCPUs (Intel Xeon).", "r²SCAN single point (3 atoms, 3,528 k-points): 13 s on 4 vCPUs (Intel Xeon).", "Together these used 4.8 vCPU-minutes."]}}